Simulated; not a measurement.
{"formula": "Sc7Sn", "space_group": "Fm-3m", "property": "electric field gradients and quadrupole couplings", "method": {"name": "r²SCAN", "program": "dft", "known_error": "In our tests on 74 crystals, none a known magnet or with a U, 83 quadrupole couplings lay typically 10% from the measured ones, but small ones can be far off, and in four salts with nearly degenerate d orbitals Fe's Mössbauer splittings were mostly 1.6 to 3 times too large."}, "notes": ["The gradients are for atoms at rest. Vzz is the tensor's principal value of largest size. A coupling is the size of eQVzz/h, for the isotope's tabulated quadrupole moment Q (Stone, IAEA, INDC(NDS)-0833, 2021). A site's number counts its element's sites in the structure's order.", "Spin–orbit coupling is left out, which can move the gradients at and beside Sn. In our tests it moved some heavy elements' by next to nothing, and Bi's in Bi₂Se₃ by over half.", "The remaining notes are on the crystal's structure and ground state.", "r²SCAN can give a metal moments that are too large, or that the real one lacks, and can choose the wrong order."], "caution": "Some of these results are doubtful; see the notes after them.", "structure": {"cell": {"a": 9.171}, "sites": [["Sc", "4a", 0, 0, 0], ["Sc", "24d", 0, 0.25, 0.25], ["Sn", "4b", 0.5, 0.5, 0.5]], "relaxed_in": "r²SCAN", "starting_structure": "a calculated one from the Alexandria database"}, "values": {"sites": {"Sc1": {"Vzz_1e21_V_per_m2": -0.23, "asymmetry": 0.0, "Vzz_axis": "along ⟨100⟩", "isotope": "45Sc", "quadrupole_coupling_size_MHz": 1.23, "highest_NQR_line_MHz": 0.263}, "Sc2": {"Vzz_1e21_V_per_m2": -1.32, "asymmetry": 0.86, "isotope": "45Sc", "quadrupole_coupling_size_MHz": 7.01, "highest_NQR_line_MHz": 1.38}, "Sn": {"Vzz_1e21_V_per_m2": 0.49, "asymmetry": 0.0}}}, "ground_state": {"method": "r²SCAN", "program": "dft", "energy_above_hull_meV_per_atom": 96, "magnetic_order": "antiferromagnetic", "kind_of_order_is_decided_in_this_method": false}, "notes_on_the_results": {"notes": ["The structure's symmetry would allow no gradient at Sc1, but the magnetic order, or a distortion too slight to be shown, breaks that symmetry.", "At Sn, a coarser mesh of k-points may change the gradient by up to a quarter, or by 0.04 × 10²¹ V/m² where it is small.", "The gradients are those of the magnetic state, whose order, uneven filling of the orbitals or slight distortion can give a site a gradient or an asymmetry that the structure's symmetry forbids. Where it makes a site's atoms differ, the largest is given. Vzz runs from −1.32 to +1.22 at Sc2. An NQR line leaves out the hyperfine field of that order, which would split it.", "Where the asymmetry is near 1, Vzz's sign and axis say little.", "The remaining notes are on the crystal's structure and ground state.", "The magnetic order is undecided, since the lowest states are too close to rank with confidence."]}, "run_times": {"this_property": ["r²SCAN single point with electric field gradients, 2 runs (16 atoms, spin-polarised): 33 s (256 k-points) and 45 s (490 k-points) on 16 vCPUs (AMD EPYC)."]}}